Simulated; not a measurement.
{"formula": "NiCu2Zn5", "space_group": "I4/mmm", "property": "surface energy and work function", "of": {"face": "(0 0 1)", "terminations": ["half a plane of Zn, with 2 Cu at 1.75 Å beneath it as cut", "half a plane of Zn, with NiZn at 1.79 Å beneath it as cut"]}, "method": {"name": "r²SCAN on a slab", "program": "dft", "known_error": "In our r²SCAN tests, work functions were 0.2 eV too low on average and up to 0.7 (37 faces of 16 crystals), and five elements' mean surface energies within 21% of measurement; compounds' are untested."}, "notes": ["The slab has no spin, so any moment that Ni would take up at the face is left out.", "The surface stress is rough: in our test on one face of a metal, it went from 0.8 to 1.9 N/m with the mesh and the thickness.", "The cut leaves half of one plane on each side, and a face that ends in a whole plane can have very different values.", "The cut breaks 28.3 Cu–Zn (2.55 to 2.59 Å), 28.3 Zn–Zn (2.59 to 2.66 Å) and 14.2 Ni–Zn (2.59 Å) bonds per nm², for the two new faces together.", "The slab's two sides differ, so its energy and stress are their means, and any pair of numbers is in the order of the terminations.", "The slab is bare and stoichiometric. A learned potential (PET-OMat) chose its cut and starting positions, from which r²SCAN relaxed it, with its middle held. A reconstruction may have been missed, and no other thickness was tried."], "caution": "Some of these results are doubtful; see the notes after them.", "values": {"mean_surface_energy_J_per_m2": 1.49, "work_function_eV": [4.04, 4.2], "mean_tensile_surface_stress_averaged_over_directions_N_per_m": 0.1, "outer_atoms_move_out_from_slab_middle_A": [{"Zn": -0.21}, {"Zn": {"least": -0.72, "greatest": -0.6}}]}, "structure": {"cell": {"a": 3.759, "c": 14.16}, "sites": [["Ni", "2a", 0, 0, 0], ["Cu", "4e", 0, 0, 0.2481], ["Zn", "2b", 0, 0, 0.5], ["Zn", "8g", 0, 0.5, 0.1263]], "relaxed_in": "r²SCAN", "starting_structure": "a calculated one from the Alexandria database", "slab": {"atoms": 32, "thickness_A": 14.2, "surface_cell": {"a": 3.76, "b": 7.52, "gamma": 90.0}}}, "ground_state": {"method": "r²SCAN", "program": "dft", "energy_above_hull_meV_per_atom": 28, "magnetic_order": "none"}, "notes_on_the_results": {"notes": ["Relaxing forms new Zn–Zn bonds of 2.52 Å in place of severed ones.", "It moves Zn atoms by up to 1.9 Å, so the values are of a face that has rearranged, and may no longer end as it was cut.", "Another cut of this face gives 1.47 J/m², as the mean of its two sides."]}, "run_times": {"this_property": ["The learned potential PET-OMat, first guess at the structure, which DFT may not use (8 atoms): 12 s on 4 vCPUs (AMD EPYC).", "The learned potential PET-OMat, screening and relaxations of candidate slabs, 3 runs (at most 112 atoms): from 34 s (1 face) to 3.0 min (14 faces) on 16 vCPUs (AMD EPYC), summing to 4.6 min.", "r²SCAN relaxation in a fixed cell, 5 runs (cell with vacuum): from 19 s (16 atoms, 100 k-points, 5 steps) to 2.5 min (24 atoms, 50 k-points, 4 steps) on 16 vCPUs (Intel Xeon), summing to 8.2 min.", "r²SCAN single point, 7 runs: from 50 s (24 atoms, 120 k-points, cell with vacuum) to 3.5 min (48 atoms, 64 k-points, cell with vacuum) on 16 vCPUs, summing to 11 min.", "r²SCAN single point, 3 runs: from 72 s (16 atoms, 225 k-points, cell with vacuum) to 1.7 min (8 atoms, 2,160 k-points) on 4 vCPUs (Intel Xeon), summing to 4.3 min.", "Together these used 6.7 vCPU-hours.", "These runs were for 5 cuts of its faces together."]}}